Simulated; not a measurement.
{"formula": "B4C", "space_group": "Cm", "property": "orbital make-up of the electronic states", "method": {"name": "r²SCAN, with Löwdin's projections of the states", "program": "our DFT code", "known_error": "In our tests on 61 crystals, our DFT code and VASP agreed within 0.05 eV on a centre and 1 point on a share nine times in ten, but another choice of orbitals often changes a share by 10 to 60% of itself, and typically moves a centre by 0.1 eV, or by 0.3 for an early metal's d and 0.7 for a metal's p."}, "notes": ["Our DFT code projects the states on free atoms' orbitals, made orthogonal by Löwdin's method, and our own script averages over energy, so counts and shares are approximate.", "A shell's centre is the mean energy of the middle 80% of its filled states, over all its element's atoms, and its marks are the means around their 10% and 90% points. Its count includes its share of the bonds, so a formally empty shell has one too.", "Energies are from the valence-band top, and states are counted down to −17 eV. A shell may have gaps between its marks, so its centre is a mean and needn't be a level. Weight in a distant band can pull a mark far out, and the centre too.", "The shares of the highest filled and the lowest empty state are means over any states that are degenerate with them. Those within 0.3 eV can differ, since a flatter band nearby can outweigh that state.", "The rest of the states lies in shells that aren't named, such as most elements' outer s, or in no orbital, as between the atoms.", "The remaining notes are on the crystal's structure and ground state.", "The gap in r²SCAN is typically 20 to 30% too narrow, by our tests."], "values": {"filled_shells": {"B 2p": {"electrons_per_atom": 2.2, "centre_eV": null, "lower_mark_eV": null, "upper_mark_eV": -1.2}, "C 2p": {"electrons_per_atom": 3.3, "centre_eV": -4.72, "lower_mark_eV": -9.3, "upper_mark_eV": -1.6}}, "shares_within_0.3_eV_of_the_valence_band_top_percent": {"B 2p": 85, "C 2p": 11, "the rest": 4}, "shares_within_0.3_eV_of_the_conduction_band_bottom_percent": {"B 2p": 79, "C 2p": 8, "the rest": 13}, "shares_of_the_highest_filled_state_percent": {"B 2p": 84, "C 2p": 13, "the rest": 3}, "shares_of_the_lowest_empty_state_percent": {"B 2p": 82, "C 2p": 6, "the rest": 12}}, "structure": {"cell": {"a": 8.753, "b": 5.594, "c": 5.045, "beta": 118.8}, "sites": [["B", "2a", 0, 0, 0], ["B", "2a", 0.1852, 0, 0.6568], ["B", "2a", 0.3834, 0, 0.6312], ["B", "2a", 0.6939, 0, 0.8083], ["B", "4b", 0.0249, 0.1625, 0.324], ["B", "4b", 0.1327, 0.2568, 0.1185], ["B", "4b", 0.2509, 0.2543, 0.5141], ["B", "4b", 0.3566, 0.161, 0.304], ["C", "2a", 0.1965, 0, 0.9944], ["C", "2a", 0.5729, 0, 0.9232], ["C", "2a", 0.8177, 0, 0.701]], "relaxed_in": "r²SCAN", "starting_structure": "a calculated one from the Alexandria database"}, "ground_state": {"method": "r²SCAN", "program": "our DFT code", "energy_above_hull_meV_per_atom": 0, "magnetic_order": "none"}, "notes_on_the_results": {"notes": ["Part of B 2p lies far down, among the s bands, which pull its lower mark down to −12.6 eV, and can pull its centre too, which comes out at −5.17 eV, so neither is given as a value."]}, "run_times": {"this_property": ["Our DFT code, r²SCAN single point with density of states (15 atoms, 6×6×6 k-mesh, 1,872-point k-mesh for the density of states): 29 s on 16 vCPUs (AMD EPYC)."]}}